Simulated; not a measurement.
{"formula": "Y6SbTe2Se3", "space_group": "C2/m", "property": "Bader charges", "method": {"name": "r²SCAN+rVV10, with Bader's analysis of the density", "program": "our DFT code", "known_error": "In our tests on over 100 crystals, our DFT code's and VASP's mean charges of an element differed by 0.01 e in the median, and by about 0.3 e at most, in perchlorates, where our DFT code's match a calculation with all the electrons."}, "notes": ["A Bader charge is not an oxidation state: in a salt it's usually smaller, and in an alloy it also counts how the atoms share the space.", "Our own script averages the atoms' charges, and gives any maximum of the density on a bond between two like atoms of a non-metal or metalloid to those atoms.", "Electrons between the atoms, as in an electride, count as an atom's unless the density has a maximum there.", "The values leave out spin–orbit coupling."], "values": {"mean_charges_e": {"Y": 1.67, "Sb": -1.86, "Te": -1.47, "Se": -1.73}, "mean_basin_volumes_Å3": {"Y": 16.6, "Sb": 40.4, "Te": 39.8, "Se": 32.1}}, "structure": {"cell": {"a": 7.273, "b": 12.573, "c": 7.322, "beta": 109.3}, "sites": [["Y", "4i", 0.23, 0, 0.7206], ["Y", "8j", 0.2464, 0.3372, 0.7234], ["Sb", "2a", 0, 0, 0], ["Te", "4g", 0, 0.3343, 0], ["Se", "2d", 0, 0.5, 0.5], ["Se", "4h", 0, 0.1707, 0.5]], "relaxed_in": "r²SCAN+rVV10", "starting_structure": "a calculated one from the Alexandria database"}, "ground_state": {"method": "r²SCAN+rVV10", "program": "our DFT code", "energy_above_hull_meV_per_atom": 27, "magnetic_order": "none"}, "run_times": {"this_property": ["Our DFT code, r²SCAN+rVV10 single point with Bader charges (12 atoms, 288 k-points): 21 s on 16 vCPUs (AMD EPYC)."]}}